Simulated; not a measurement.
{"formula": "Ba2Zn3Al2", "space_group": "C2/m", "property": "relaxed structure and formation energy", "method": {"name": "r²SCAN", "program": "dft", "known_error": "On alloys and other crystals with few anions or none in our tests, it missed measured formation enthalpies by 0.05 eV per atom and volumes by 1.5% on average. Its competing phases and elements may have used any of our builds. Put on one zero, their energies agreed within 0.13 meV per atom in nine of ten, but about one magnetic run in fifty ended in another state."}, "notes": ["A learned potential took the relaxation's first steps, and DFT finished it. No distortion of lower symmetry was looked for, except any that an order of spins or orbitals brings, so the crystal may be unstable against one.", "The hull is built from a list of measured and predicted phases of these elements, in the same method. Most of those were relaxed by a learned potential and then loosely by DFT, which in a few left the potential's cell as it was.", "The states at the Fermi level are averaged over about 0.1 eV.", "A label such as Zn1 counts that element's sites, in the structure's order.", "The formation energy is relative to bcc Ba, hcp Zn and fcc Al.", "Our list of phases has no other structure of this formula, so none was compared."], "values": {"formation_energy_eV_per_atom": -0.164, "energy_above_hull_meV_per_atom": 116, "cohesive_energy_eV_per_atom": 2.4, "band_gap_eV": 0.0, "states_at_fermi_level_per_eV_per_atom": 0.57, "unenhanced_sommerfeld_coefficient_mJ_per_K2_per_mol_of_atoms": 1.35, "density_g_per_cm3": 4.97, "volume_Å3_per_atom": 25.03, "magnetic_order": "none", "dimensions_of_bonding": 3, "is_polar": false, "nearest_neighbours_Å": {"Zn–Zn": 2.6, "Zn–Al": 2.63, "Ba–Zn": 3.37}, "neighbours": {"Ba": "7 Zn at 3.37 to 3.90 Å, 5 Al at 3.49 to 3.68 Å and 2 Ba at 3.63 Å", "Zn1": "2 Zn at 2.60 Å (180° apart), 4 Al at 3.32 Å and 6 Ba (4 at 3.52 and 2 at 3.90 Å) [distorted cuboctahedron]", "Zn2": "2 Zn at 2.60 and 2.93 Å, 3 Al (1 at 2.63 and 2 at 2.66 Å) and 4 Ba (2 at 3.37 and 2 at 3.44 Å)", "Al": "5 Zn (1 at 2.63, 2 at 2.66 and 2 at 3.32 Å), 2 Al at 3.12 Å and 5 Ba at 3.49 to 3.68 Å"}, "lowest_mixture_of_other_formulas": [{"formula": "Ba2Zn9Al", "space_group": "C2", "share_of_atoms": 0.571, "formation_energy_eV_per_atom": -0.272, "structure_is_from": "our own calculations"}, {"formula": "Ba4Al5", "space_group": "P6_3/mmc", "share_of_atoms": 0.429, "formation_energy_eV_per_atom": -0.292, "structure_is_from": "the Materials Project"}], "energy_above_that_mixture_meV_per_atom": 116}, "structure": {"cell": {"a": 12.144, "b": 4.523, "c": 7.128, "beta": 116.49}, "sites": [["Ba", "4i", 0.3554, 0, 0.1978], ["Zn", "2a", 0, 0, 0], ["Zn", "4i", 0.0849, 0, 0.405], ["Al", "4i", 0.3219, 0, 0.6586]], "relaxed_in": "r²SCAN", "before_relaxation": {"source": "a calculated one from the Alexandria database", "space_group": "C2/m", "cell": {"a": 12.111, "b": 4.589, "c": 7.169, "beta": 115.34}, "sites": [["Ba", "4i", 0.357, 0, 0.2028], ["Zn", "2a", 0, 0, 0], ["Zn", "4i", 0.0859, 0, 0.4096], ["Al", "4i", 0.3235, 0, 0.6642]]}}, "notes_on_the_results": {"notes": ["No lower state came from starting with parallel spins."]}, "run_times": {"relaxation_and_ground_state": ["The learned potential PET-MAD, first guess at the structure, which DFT may not use (7 atoms): 14 s on 4 vCPUs (AMD EPYC).", "r²SCAN single point, 4 runs (7 atoms): from 11 s (200 k-points, light settings) to 22 s (200 k-points, spin-polarised, light settings) on 4 vCPUs (Intel Xeon), summing to 70 s.", "r²SCAN single point (7 atoms, 525 k-points): 11 s on 16 vCPUs (Intel Xeon).", "r²SCAN relaxation, 2 runs (7 atoms, 6 steps): 14 s (240 k-points) and 26 s (525 k-points) on 16 vCPUs (Intel Xeon).", "r²SCAN single point with band energies (7 atoms, 288 k-points, bands at 362 k-points): 11 s on 16 vCPUs (Intel Xeon).", "Together these used 22 vCPU-minutes."]}}